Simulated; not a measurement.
{"formula": "Mn2Sc2O7", "space_group": "Fd-3m", "property": "vacancy", "of": {"defect": "Sc vacancy", "charge": 0}, "method": {"name": "r²SCAN+U (U = 1.7 eV on Mn) supercell, relaxed in a fixed cell", "program": "dft", "known_error": ""}, "notes": ["It is in a ferromagnetic supercell of 132 atoms that repeats every 11.7 Å.", "In the compound the chemical potential of Sc is at most its element's, and wherever it is lower, the vacancy costs less by as much.", "Only the neutral defect was calculated, though in a crystal with a gap a charged one may cost less.", "The remaining notes are on the crystal's structure and ground state.", "In our tests on oxides, the gap in r²SCAN with a U missed measured ones by 0.5 eV on average, and was about as often too wide as too narrow.", "r²SCAN+U can choose the wrong magnetic order, or give one to a crystal that really has none."], "values": {"formation_energy_with_its_atom_put_in_its_element_eV": 13.83, "element_as": "hcp Sc (space group P6_3/mmc, ferromagnetic in r²SCAN, unlike the real metal; the moments lower that metal by about 40 meV per Sc atom)", "change_of_net_moment_muB": -3.0}, "structure": {"origin_choice": 2, "cell": {"a": 9.59}, "sites": [["Mn", "16c", 0, 0, 0], ["Sc", "16d", 0.5, 0.5, 0.5], ["O", "8b", 0.375, 0.375, 0.375], ["O", "48f", 0.3351, 0.125, 0.125]], "relaxed_in": "r²SCAN+U (U = 1.7 eV on Mn)", "starting_structure": "a calculated one from the Materials Project"}, "ground_state": {"method": "r²SCAN+U", "program": "dft", "energy_above_hull_meV_per_atom": 0, "magnetic_order": "ferromagnetic"}, "notes_on_the_results": {"notes": ["Relaxing moves the nearest atoms: 8 O by 0.16 Å outwards on average.", "The crystal's gap in r²SCAN+U is 1.87 eV, and the vacancy leaves 3.0 empty states in it, about 0.4 eV above the valence band.", "If Sc's charge in the crystal is +3, as was assumed, its vacancy leaves three holes. A U can hold them on single atoms, so relaxations were started with them on chosen atoms, and with none chosen. In the lowest, no single atom with a U takes up much of them. Of the three starts, two ended in that state. The start with none chosen ended with them on no single atom with a U, 0.10 eV higher. No start put a lone hole on a single anion. Other placements may be lower.", "A learned potential (PET-OMat) gave DFT its first guess, and found no other low minimum by pushing the atoms around this vacancy. Four further starting structures for DFT had a new bond between two of the vacancy's anions, or one anion moved into the empty site. Those gave no clearly lower form. Also relaxed: the same site from a starting structure with bonded anions, 0.17 eV higher (its largest move is O's 1.31 Å and its shortest new contact is O–O at 1.31 Å); the same site from a starting structure with an anion in the empty site, 1.61 eV higher (its largest move is O's 2.67 Å and its shortest new contact is O–O at 2.14 Å); the same site from a starting structure with an anion in the empty site, 2.79 eV higher (its largest move is O's 2.01 Å and its shortest new contact is O–O at 2.16 Å)."]}, "run_times": {"this_property": ["The learned potential PET-OMat, relaxations of a supercell with a vacancy (131 atoms, 1 defect position): 93 s on 16 vCPUs (AMD EPYC).", "r²SCAN+U relaxation in a fixed cell, 16 runs (5 k-points, spin-polarised): from 94 s (131 atoms, 9 steps) to 9.2 min (131 atoms, 22 steps) on 16 vCPUs (AMD EPYC), summing to 80 min.", "r²SCAN+U single point, 2 runs (22 atoms, spin-polarised): 21 s (30 k-points) and 43 s (108 k-points) on 4 vCPUs (AMD EPYC).", "r²SCAN+U single point (131 atoms, 18 k-points, spin-polarised): 3.7 min on 16 vCPUs (AMD EPYC).", "Together these used 23 vCPU-hours.", "Its runs, timed or not, include those on the perfect crystal, but not any shared ones behind its element's energy."]}}